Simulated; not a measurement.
{"formula": "CdSO4", "space_group": "Cmcm", "property": "infrared spectrum", "method": {"name": "r²SCAN, from the harmonic vibrations at Γ and the Born charges", "program": "dft", "known_error": "In our tests of r²SCAN on 200 measured infrared and Raman lines of 41 crystals, half of the frequencies were within 1.6% and nine in ten within 7%, soft ones worst, but no intensity was compared with a measurement."}, "notes": ["By symmetry, the optical modes are 5Ag + 4B1g + 2B2g + 4B3g, seen in Raman spectra alone; 5B1u + 6B2u + 4B3u, seen in infrared spectra alone; and 3Au, seen in neither.", "Only a few kinds of bond are examined in naming a mode's motion, so it may also stretch others.", "The lines are at their harmonic, transverse frequencies. Stability away from Γ wasn't calculated. Intensities are areas, averaged over directions and for a mole of the formula as it's written. A relative one has the largest as 100, and is null where symmetry forbids the line. Brackets give the direction of the field that is absorbed. Only the main shares of the kinetic energy are given.", "The remaining notes are on the crystal's structure and ground state.", "The gap in r²SCAN is typically 20 to 30% too narrow, by our tests."], "values": {"infrared_active_lines": 15, "strongest_line_cm-1": 1001, "its_intensity_km_per_mol": 1287, "total_intensity_km_per_mol": 3842, "highest_polar_longitudinal_frequency_cm-1": 1248, "lines": [{"frequency_cm-1": 42, "symmetry": "B3u (∥ a)", "relative_intensity": 2, "raman_active": false, "kinetic_energy": "O 84%", "motion": "turns SO₄ groups"}, {"frequency_cm-1": 54, "symmetry": "Au", "relative_intensity": null, "raman_active": false, "kinetic_energy": "Cd 86%"}, {"frequency_cm-1": 88, "symmetry": "B1u (∥ c)", "relative_intensity": 0, "raman_active": false, "kinetic_energy": "Cd 71%, O 28%"}, {"frequency_cm-1": 120, "symmetry": "B3g", "relative_intensity": null, "raman_active": true, "kinetic_energy": "O 75%, S 25%", "motion": "shifts SO₄ groups"}, {"frequency_cm-1": 121, "symmetry": "B1g", "relative_intensity": null, "raman_active": true, "kinetic_energy": "O 99%", "motion": "turns SO₄ groups"}, {"frequency_cm-1": 136, "symmetry": "B1u (∥ c)", "relative_intensity": 3, "raman_active": false, "kinetic_energy": "Cd 55%, O 32%"}, {"frequency_cm-1": 152, "symmetry": "Ag", "relative_intensity": null, "raman_active": true, "kinetic_energy": "O 69%, S 31%", "motion": "shifts SO₄ groups"}, {"frequency_cm-1": 168, "symmetry": "B2u (∥ b)", "relative_intensity": 5, "raman_active": false, "kinetic_energy": "Cd 82%"}, {"frequency_cm-1": 170, "symmetry": "B3u (∥ a)", "relative_intensity": 13, "raman_active": false, "kinetic_energy": "O 60%, Cd 33%", "motion": "stretches Cd–O"}, {"frequency_cm-1": 171, "symmetry": "B1g", "relative_intensity": null, "raman_active": true, "kinetic_energy": "O 72%, S 28%", "motion": "shifts SO₄ groups"}, {"frequency_cm-1": 187, "symmetry": "Au", "relative_intensity": null, "raman_active": false, "kinetic_energy": "O 86%", "motion": "turns SO₄ groups"}, {"frequency_cm-1": 208, "symmetry": "B2u (∥ b)", "relative_intensity": 6, "raman_active": false, "kinetic_energy": "Cd 63%, O 26%"}, {"frequency_cm-1": 219, "symmetry": "B2g", "relative_intensity": null, "raman_active": true, "kinetic_energy": "O 100%", "motion": "turns SO₄ groups"}, {"frequency_cm-1": 282, "symmetry": "B1u (∥ c)", "relative_intensity": 6, "raman_active": false, "kinetic_energy": "O 76%, Cd 20%", "motion": "turns SO₄ groups"}, {"frequency_cm-1": 298, "symmetry": "B3g", "relative_intensity": null, "raman_active": true, "kinetic_energy": "O 85%", "motion": "turns SO₄ groups"}, {"frequency_cm-1": 428, "symmetry": "Ag", "relative_intensity": null, "raman_active": true, "kinetic_energy": "O 100%", "motion": "bends SO₄ groups"}, {"frequency_cm-1": 443, "symmetry": "B2u (∥ b)", "relative_intensity": 2, "raman_active": false, "kinetic_energy": "O 99%", "motion": "bends SO₄ groups"}, {"frequency_cm-1": 472, "symmetry": "B2g", "relative_intensity": null, "raman_active": true, "kinetic_energy": "O 100%", "motion": "bends SO₄ groups"}, {"frequency_cm-1": 478, "symmetry": "Au", "relative_intensity": null, "raman_active": false, "kinetic_energy": "O 100%", "motion": "bends SO₄ groups"}, {"frequency_cm-1": 582, "symmetry": "B3u (∥ a)", "relative_intensity": 4, "raman_active": false, "kinetic_energy": "O 71%, S 29%", "motion": "bends SO₄ groups"}, {"frequency_cm-1": 582, "symmetry": "B1g", "relative_intensity": null, "raman_active": true, "kinetic_energy": "O 72%, S 28%", "motion": "bends SO₄ groups"}, {"frequency_cm-1": 585, "symmetry": "B2u (∥ b)", "relative_intensity": 5, "raman_active": false, "kinetic_energy": "O 73%, S 26%", "motion": "bends SO₄ groups"}, {"frequency_cm-1": 587, "symmetry": "Ag", "relative_intensity": null, "raman_active": true, "kinetic_energy": "O 75%, S 25%", "motion": "bends SO₄ groups"}, {"frequency_cm-1": 648, "symmetry": "B1u (∥ c)", "relative_intensity": 11, "raman_active": false, "kinetic_energy": "O 76%, S 23%", "motion": "bends SO₄ groups"}, {"frequency_cm-1": 666, "symmetry": "B3g", "relative_intensity": null, "raman_active": true, "kinetic_energy": "O 83%, S 17%", "motion": "bends SO₄ groups"}, {"frequency_cm-1": 979, "symmetry": "B1g", "relative_intensity": null, "raman_active": true, "kinetic_energy": "O 56%, S 44%", "motion": "stretches S–O antisymmetrically"}, {"frequency_cm-1": 980, "symmetry": "B2u (∥ b)", "relative_intensity": 13, "raman_active": false, "kinetic_energy": "O 91%", "motion": "stretches S–O"}, {"frequency_cm-1": 985, "symmetry": "Ag", "relative_intensity": null, "raman_active": true, "kinetic_energy": "O 90%", "motion": "stretches S–O"}, {"frequency_cm-1": 1001, "symmetry": "B3u (∥ a)", "relative_intensity": 100, "raman_active": false, "kinetic_energy": "O 55%, S 45%", "motion": "stretches S–O antisymmetrically"}, {"frequency_cm-1": 1097, "symmetry": "Ag", "relative_intensity": null, "raman_active": true, "kinetic_energy": "O 66%, S 34%", "motion": "stretches S–O antisymmetrically"}, {"frequency_cm-1": 1108, "symmetry": "B2u (∥ b)", "relative_intensity": 68, "raman_active": false, "kinetic_energy": "O 65%, S 34%", "motion": "stretches S–O antisymmetrically"}, {"frequency_cm-1": 1171, "symmetry": "B1u (∥ c)", "relative_intensity": 60, "raman_active": false, "kinetic_energy": "O 58%, S 42%", "motion": "stretches S–O antisymmetrically"}, {"frequency_cm-1": 1232, "symmetry": "B3g", "relative_intensity": null, "raman_active": true, "kinetic_energy": "O 56%, S 44%", "motion": "stretches S–O antisymmetrically"}]}, "structure": {"cell": {"a": 5.346, "b": 8.223, "c": 7.178}, "sites": [["Cd", "4a", 0, 0, 0], ["S", "4c", 0, 0.36, 0.25], ["O", "8f", 0, 0.2644, 0.0783], ["O", "8g", 0.2274, 0.4673, 0.25]], "relaxed_in": "r²SCAN", "starting_structure": "a calculated one from the Materials Project"}, "ground_state": {"method": "r²SCAN", "program": "dft", "energy_above_hull_meV_per_atom": 0, "magnetic_order": "none"}, "notes_on_the_results": {"notes": ["The Born charges, as means over directions and each element's atoms, are 2.56 for Cd, 3.81 for S and −1.59 for O. A line's dipole needn't follow from the mean Born charges, since their principal values run from −2.92 to −0.89 for O."]}, "run_times": {"this_property": ["r²SCAN DFPT Γ-point phonons, permittivity and Born charges with their ground state (12 atoms, 60 k-points, further k-points of its own for the field's response): 54 s on 4 vCPUs (Intel Xeon 6975P-C)."]}}